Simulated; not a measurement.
{"formula": "Rb2EuCl4", "space_group": "I4/mmm", "property": "refractive index and optical absorption", "method": {"name": "r²SCAN+rVV10 by independent particles, moved to HSE06's gap, without excitons, local fields, phonons or spin–orbit coupling", "program": "dft", "known_error": "We have no test on magnets, and in our tests on 54 other crystals with direct gaps over 1.2 eV, it missed the refractive index measured below the gap by 3% on average."}, "notes": ["The onsets share the error of HSE06's gap. In our tests on three rock-salt chalcogenides of divalent europium, HSE06's gap was 1 to 1.5 eV narrower than the measured one, and we have no test on its other compounds.", "The remaining notes are on the crystal's structure and ground state.", "r²SCAN can make the volume of a compound of divalent Eu 5% too small.", "r²SCAN puts europium's filled 4f states too high, so the real gap may be much wider than r²SCAN's.", "r²SCAN+rVV10 can choose the wrong magnetic order, or give one to a crystal that really has none."], "caution": "Some of these results are doubtful; see the notes after them.", "values": {"refractive_index_at_long_wavelengths": 1.58, "electronic_permittivity": 2.49, "refractive_index_at_589_nm": 1.61, "refractive_index_at_589_nm_by_polarisation": {"across c": 1.62, "along c": 1.59}, "birefringence_at_long_wavelengths": 0.019, "birefringence_at_589_nm": 0.034, "abbe_number": null, "onset_of_direct_absorption_at_1_per_μm_eV": 2.93, "onset_above_band_gap_eV": 0.24, "onset_of_direct_absorption_at_10_per_μm_eV": 3.81, "direct_absorption_at_589_nm_per_μm": 0, "efficiency_of_an_ideal_solar_cell_0.5_μm_thick_by_direct_absorption_percent": 5.2}, "structure": {"cell": {"a": 5.51, "c": 16.507}, "sites": [["Rb", "4e", 0, 0, 0.3609], ["Eu", "2a", 0, 0, 0], ["Cl", "4c", 0, 0.5, 0], ["Cl", "4e", 0, 0, 0.17]], "relaxed_in": "r²SCAN+rVV10", "starting_structure": "a calculated one from the Open Quantum Materials Database"}, "ground_state": {"method": "r²SCAN+rVV10", "program": "dft", "energy_above_hull_meV_per_atom": 81, "magnetic_order": "ferromagnetic", "kind_of_order_is_decided_in_this_method": false}, "notes_on_the_results": {"notes": ["Every transition is moved up by 1.92 eV, which makes the least direct gap 2.69 eV, as in HSE06. That is also its band gap.", "The transition across r²SCAN+rVV10's least direct gap, at Γ, is weak: its Kane energy 2|p|²/m is 0.03 eV, as a mean over polarisations (0.02 across c and 0.04 along c). That is summed over the 3 transitions within about 0.03 eV of the lowest. No transition at that point up to 3.0 eV higher has a mean Kane energy of 1 eV.", "Some polarisation reaches 1 per μm at 2.92 eV, and at 3.66 eV all of them do, a spread of 0.74 eV. By axis, it is first reached at 2.92 eV across c and 3.66 eV along c.", "Up to 10 eV, the mean ε₂, smoothed by 0.1 eV, has peaks of 0.32 at 3.1 eV, 0.90 at 3.9 eV and 0.28 at 5.5 eV.", "The mean index rises by 0.0360 from 656 to 486 nm, for an Abbe number of 17.0, which doesn't count, since the crystal absorbs at or near those wavelengths.", "Sunlight (AM1.5G) offers 4.1 mA/cm² above the band gap of 2.69 eV, of which a film 500 nm thick on a mirror, with no reflection at its front, absorbs 2.4. With only the radiative loss of a perfect absorber with that gap, a film's efficiency would be 5.2%. That is as uncertain as the absorption near the edge.", "The shift exceeds the gap that it corrects, so the strength of the absorption near the edge is uncertain. Where that absorption is strong, the index is uncertain too, even at long wavelengths. In a magnet one shift for all transitions is crude, and those within an ion's own shell, which colour many such crystals, are missing. r²SCAN+rVV10 misplaces the f levels of Eu, so the transitions from or to them are unreliable.", "The remaining notes are on the crystal's structure and ground state.", "The magnetic order is undecided, since the lowest states are too close to rank with confidence."]}, "run_times": {"this_property": ["HSE06 single point with band energies (7 atoms, 32 k-points, bands at 2 k-points, spin-polarised): 22 s on 16 vCPUs (AMD EPYC).", "r²SCAN+rVV10 single point with independent-particle optics (7 atoms, 200 k-points, 100-point k-mesh for the optics, 90 bands, k·p interpolation between the k-points, spin-polarised): 70 s on 4 vCPUs (Intel Xeon).", "r²SCAN+rVV10 single point with independent-particle optics (7 atoms, 200 k-points, 1 k-point for the optics, 25 empty bands, spin-polarised): 1.8 min on 4 vCPUs (Intel Xeon).", "Together these used 18 vCPU-minutes."]}}